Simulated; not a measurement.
{"fragment": "TiI", "formula": "TiI", "face": "TiSi(210)", "about": "Part of a network of reactions for the thermal atomic layer deposition of TiSi on itself. The slab was cut from the crystal at rev-vdW-DF2's lattice (a = 6.520, b = 3.632, c = 4.994 Å), and is 8.2 Å thick, with its lowest 56% of atoms held and Si outermost. In rev-vdW-DF2 it had the lowest surface energy of 38 endings of 9 low-index faces that aren't polar, each in its smallest cell, at chemical potentials midway between those of the film's equilibria with its two neighbouring solids. In rev-vdW-DF2's tests of this slab with Cl, CO and an adatom, a finer k-mesh than the energies' moved an energy of adsorption by up to 0.005 eV (0.3%), a wider cell (where the site was the same) by 0.006 eV (0.4%), and more held layers by 0.03 eV (1.6%), where the percentages are of those energies' mean size.", "method": "Plane-wave PAW DFT. rev-vdW-DF2 made the structures and vibrations, from starts that learned potentials proposed, and r²SCAN+rVV10, optB88-vdW and RPBE are single points on those structures. optB88-vdW is close kin to rev-vdW-DF2, so their agreement shows little, and RPBE has no dispersion, so it binds large fragments too weakly. A star marks what is adsorbed. Each fragment is alone in its cell on a clean face, where a film that grows is crowded and rough. Energies are electronic, with no zero-point energy unless they say so. The slab is Ti32Si32, with its lowest 36 atoms held, in a cell of 0.97 nm² by 25 Å, with a dipole correction. Its k-mesh is 2×2 shifted for structures and 3×3 shifted for energies, which are extrapolated from a Gaussian smearing of 0.2 eV. Each energy had a search for lower electronic states. rev-vdW-DF2's also tested for a magnet, and the other methods have spin only where it found one. Free molecules and solids were relaxed in rev-vdW-DF2 too, in cells and meshes of their own, and each method has one cutoff for them and the slab. Atoms count as bonded within 1.22 times the sum of their covalent radii plus 0.1 Å, and hollows of different stacking aren't told apart. Wavenumbers are with the slab held still, so by the reduced mass the stretch of a bond to one of its atoms is too low, by up to about half where that atom is much the lighter.", "search": "The learned potential PET-MAD relaxed 40 starts, which were made by docking it at random sites. It then tried 16 changes to the lowest. Another learned potential relaxed 48 more starts. DFT relaxed 5 of the proposed structures.", "known_errors": ["Against 9 binding energies of H, O and small molecules on Ru, Rh and Ir, derived from measurements, the mean absolute error was 0.33 eV (29% of the mean size) in rev-vdW-DF2, 0.49 (43%) in r²SCAN+rVV10, 0.33 (29%) in optB88-vdW and 0.29 (25%) in RPBE. In rev-vdW-DF2, all of them were too strong. RPBE's error is mostly that of NH₃ and two alkanes, which it binds too weakly or not at all. In rev-vdW-DF2, 7 differences between them of over 0.2 eV (0.61 on average) were 25% off, and 100% had the right sign. So rev-vdW-DF2 missed our pass mark (0.2 eV and 25%, with differences under 50% off and 85% right in sign). Trends between faces are barely tested. No measured case had a halogen, a precursor or a large ligand, or was on Mo or a compound.", "In all 26 whole reactions that were checked against tabulated enthalpies (of metal halides, carbonyls and RuO₄), all four methods put the way from the gaseous precursor to the film too far uphill, by a mean 1.6 to 1.9 eV a molecule (47% to 57% of the mean size). Their spread doesn't show this error, and how it's shared among the steps is unknown.", "A random 75 early fragments were searched again, about three times as hard and from another seed. In rev-vdW-DF2 that found a state over 0.1 eV lower (3% of a mean formation energy) in 6 of them, by at most 0.8 eV. The larger ones among them had had about 50 to 65 starts on PET-MAD, where later ones have 112."], "formation_energy_eV": {"reaction": "Ti(solid) + HI(g) → TiI* + 0.5 H2(g)", "rev-vdW-DF2": -1.48, "r²SCAN+rVV10": -1.77, "optB88-vdW": -1.55, "RPBE": -1.14, "range": "0.63 eV, 42% of their mean size (0.29 eV without RPBE)", "signs": "agree"}, "in_rev-vdW-DF2": {"bonded": "Ti to 3 Si and 3 Ti; I to 1 Ti", "bonds_to_the_slab_Å": {"Ti1–Si(s)": [2.46, 2.95, 3.1], "Ti1–Ti(s)": [2.74, 2.74, 3.23], "I2–Ti(s)": [2.94]}, "own_bonds_Å": {"Ti1–I2": 2.72}, "bader_charge_e": 0.35, "bader_charges_e": {"Ti1": 0.93, "I2": -0.59}, "work_function_eV": {"clean": 4.59, "with_it": 4.42}, "d_band_centre_of_the_bonded_atoms_when_clean_eV": 1.03, "moment_of_the_cell_μB": 1.49, "largest_move_of_a_slab_atom_Å": 0.3, "wavenumbers_cm-1": "33 50 72 87 186 267", "poses_and_their_eV_above_it_on_the_structures_mesh": [["Ti to 3 Si and 3 Ti; I to 1 Ti", 0.0], ["Ti to 3 Si and 2 Ti; I to 1 Ti", 0.16], ["Ti to 2 Si and 2 Ti; I to 1 Ti", 0.28]], "structure_Å": "Ti1 0.00 0.00 1.28; I2 0.70 -2.24 2.65; Si(s) -0.58 -0.88 -0.94; Ti(s) 1.72 0.31 -0.84; Ti(s) 1.06 -2.65 -0.24; Ti(s) -1.21 1.72 -0.49; Si(s) 1.08 2.65 0.07; Si(s) -2.69 -0.34 0.11"}, "run_times": ["a search for a fragment's poses with the learned potential PET-MAD (66 atoms): 145 s on 16 vCPUs (Intel Xeon).", "relaxations with a learned potential, and not DFT (66 atoms): 5 s on one shared H100.", "rev-vdW-DF2 relaxation of a slab, 6 runs (64 to 66 atoms): 52 to 244 s each on 16 vCPUs (Intel Xeon).", "rev-vdW-DF2 single point on a slab, with a search for lower electronic states, 3 runs (64 to 66 atoms): 60 to 291 s each on 16 vCPUs (AMD EPYC, Intel Xeon).", "r²SCAN+rVV10 single point on a slab, with a search for lower electronic states, 2 runs (64 to 66 atoms): 293 to 346 s each on 16 vCPUs (AMD EPYC, Intel Xeon).", "optB88-vdW single point on a slab, with a search for lower electronic states, 2 runs (64 to 66 atoms): 72 to 272 s each on 16 vCPUs (Intel Xeon).", "RPBE single point on a slab, with a search for lower electronic states, 2 runs (64 to 66 atoms): 32 to 133 s each on 16 vCPUs (AMD EPYC, Intel Xeon).", "rev-vdW-DF2 force constants of an adsorbate by finite differences in the DFT code (66 atoms): 135 s on 16 vCPUs (AMD EPYC)."]}